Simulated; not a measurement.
{"formula": "ScAg3", "space_group": "Pm-3n", "property": "relaxed structure and formation energy", "method": {"name": "r²SCAN", "program": "dft", "known_error": "On alloys and other crystals with few anions or none in our tests, it missed measured formation enthalpies by 0.05 eV per atom and volumes by 1.5% on average. Its competing phases and elements may have used any of our builds. Put on one zero, their energies agreed within 0.13 meV per atom in nine of ten, but about one magnetic run in fifty ended in another state."}, "notes": ["A learned potential took the relaxation's first steps, and DFT finished it. No distortion of lower symmetry was looked for, except any that an order of spins or orbitals brings, so the crystal may be unstable against one.", "The hull is built from a list of measured and predicted phases of these elements, in the same method. Most of those were relaxed by a learned potential and then loosely by DFT, which in a few left the potential's cell as it was.", "In our tests the cohesive energies of 22 transition metals missed by 0.4 eV per atom on average, and a compound carries its elements' errors in proportion.", "The states at the Fermi level are averaged over about 0.1 eV.", "The formation energy is relative to hcp Sc (ferromagnetic in r²SCAN, unlike the real metal; the moments lower that metal by about 40 meV per Sc atom) and fcc Ag."], "structure": {"cell": {"a": 5.258}, "sites": [["Sc", "2a", 0, 0, 0], ["Ag", "6c", 0.25, 0, 0.5]], "relaxed_in": "r²SCAN", "before_relaxation": {"source": "a calculated one from the Alexandria database", "space_group": "Pm-3n", "cell": {"a": 5.314}, "sites": [["Sc", "2a", 0, 0, 0], ["Ag", "6c", 0.25, 0, 0.5]]}}, "values": {"formation_energy_eV_per_atom": -0.189, "energy_above_hull_meV_per_atom": 37, "cohesive_energy_eV_per_atom": 3.35, "band_gap_eV": 0.0, "states_at_fermi_level_per_eV_per_atom": 0.06, "unenhanced_sommerfeld_coefficient_mJ_per_K2_per_mol_of_atoms": 0.15, "density_g_per_cm3": 8.42, "volume_Å3_per_atom": 18.17, "magnetic_order": "none", "dimensions_of_bonding": 3, "is_polar": false, "nearest_neighbours_Å": {"Ag–Ag": 2.63, "Sc–Ag": 2.94}, "neighbours": {"Sc": "12 Ag at 2.94 Å [icosahedron]", "Ag": "10 Ag (2 at 2.63 and 8 at 3.22 Å) and 4 Sc at 2.94 Å"}, "lowest_mixture_of_other_formulas": [{"formula": "ScAg4", "space_group": "I4/m", "share_of_atoms": 0.625, "formation_energy_eV_per_atom": -0.187, "structure_is_from": "the Materials Project"}, {"formula": "ScAg2", "space_group": "I4/mmm", "share_of_atoms": 0.375, "formation_energy_eV_per_atom": -0.292, "structure_is_from": "the Materials Project"}], "energy_above_that_mixture_meV_per_atom": 37}, "notes_on_the_results": {"notes": ["Another structure of this formula, one from OQMD in space group Pmmn, lies 19 meV per atom below the crystal. That structure has a formation energy of −0.208 eV per atom and 18.1 Å³ per atom, and is listed with 8 atoms in its primitive cell. On its own mesh of k-points, that structure's gap is zero in r²SCAN.", "No lower state came from starting with parallel spins.", "Its electrons could fill whole bands, but these overlap the next by at least 1.62 eV."]}, "run_times": {"relaxation_and_ground_state": ["The learned potential PET-MAD, first guess at the structure, which DFT may not use (8 atoms): 12 s on 4 vCPUs (AMD EPYC).", "r²SCAN single point, 5 runs (8 atoms): from 5 s (256 k-points, light settings) to 8 s (256 k-points, spin-polarised, light settings) on 4 vCPUs (Intel Xeon), summing to 35 s.", "r²SCAN relaxation (8 atoms, 256 k-points, 5 steps): 9 s on 4 vCPUs (Intel Xeon).", "r²SCAN single point with band energies (8 atoms, 500 k-points, bands at 78 k-points): 15 s on 4 vCPUs (Intel Xeon).", "Together these used 4.7 vCPU-minutes."]}}